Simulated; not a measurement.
{"formula": "NaSrPt6B2", "space_group": "P6/mmm", "property": "optical response and colour of a metal", "method": {"name": "r²SCAN", "program": "dft", "known_error": "In our tests on 21 metals, its reflectance near 633 nm missed the measured one by 4 percentage points in the median, but by 19 to 28 in copper, TiN and AuAl₂, and in an earlier test by 38 in VN."}, "notes": ["The spectrum is that of independent particles, without local fields or spin–orbit coupling. The free electrons' damping isn't calculated, but taken as 0.1 eV. The transitions between bands are smeared by 0.1 eV, and their lifetimes, which would smooth peaks and dips, are left out.", "A reflectance is a flat surface's at normal incidence, and the colour is that of its mirror reflection in daylight. They and ε are means over polarisations. The film is free-standing and has that mean ε, and the sunlight is AM1.5G. The sphere is far smaller than the wavelength, and a value for a range is a mean over photon energy.", "The lowest plasmon is taken as the first energy at which ε₁ rises through zero with an ε₂ under 2, or under 5 if that zero is sharp. The strongest peak of energy loss can lie far higher. Over 8 eV ε₁ often grazes zero, so the plasmon can be many eV wide, and another zero could have counted. Its energy hasn't been tested against measurement."], "values": {"unscreened_plasma_energy_of_free_electrons_eV": 5.3, "least_unscreened_plasma_energy_over_polarisations_eV": 4.38, "polarisation_of_plasmon_and_onset": "along c", "lowest_plasmon_eV": 11.06, "interband_onset_eV": null, "reflectance_percent": {"450 nm": 58, "550 nm": 60, "633 nm": 63, "650 nm": 64}, "permittivity_at_633_nm": {"ε1": -6.3, "ε2": 20}, "interband_ε2": {"0.5 eV": 25, "0.75 eV": 22, "1 eV": 27, "1.25 eV": 37, "1.5 eV": 37, "2 eV": 20, "3 eV": 10, "5 eV": 5.3}, "plasmonic_quality_−ε1/ε2_at_633_nm": 0.32, "colour_CIELAB": {"L*": 82, "a*": 2, "b*": 2, "C*": 3}, "sunlight_absorbed_by_an_opaque_piece_percent": 36, "daylight_through_a_10_nm_film_percent": 23, "width_of_hyperbolic_range_eV": 0.0, "absorption_of_a_small_sphere_in_water_um2_per_um3": {"400 to 700 nm": 18, "700 to 1350 nm": 4.2}, "mean_interband_ε2_from_800_to_2500_nm": 30}, "structure": {"cell": {"a": 5.614, "c": 5.627}, "sites": [["Na", "1a", 0, 0, 0], ["Sr", "1b", 0, 0, 0.5], ["Pt", "6i", 0.5, 0, 0.2411], ["B", "2d", "1/3", "2/3", 0.5]], "relaxed_in": "r²SCAN", "starting_structure": "a calculated one, made by putting other elements into a structure from the Materials Project or the Crystallography Open Database and relaxing it with the learned potential PET-OMat"}, "ground_state": {"method": "r²SCAN", "program": "dft", "energy_above_hull_meV_per_atom": 19, "magnetic_order": "none"}, "notes_on_the_results": {"notes": ["The free electrons' plasma energy is 5.30 eV (4.4 across c and 6.8 along c). The plasmon is given for light polarised along c, where the crystal conducts best. That polarisation's ε₁ first rises through zero at 1.70 eV, but with an ε₂ of 17 that is too damped to count as a plasmon. The lowest zero that is sharp, or has little loss, is the plasmon at 11.06 eV.", "Up to 8 eV, the mean ε₂ of the transitions between bands has local peaks of 45 at 1.4 eV and 5.7 at 6.5 eV. For light polarised along c, the ε₂ of the transitions between bands is already over 1 at 0.3 eV, the lowest energy that is looked at, so no onset is given. A clear window, in which it stays under 1 just above the plasmon, is looked for only where the plasmon lies under 5 eV.", "At 633 nm, by axis, ε is −12 + 17i across c and 4.4 + 26i along c. Depending on the polarisation, it reflects 67% across c and 55% along c, a contrast of 12 points.", "The absorption of a small sphere of it in water has no strong, clear peak between 0.5 and 5 eV, but rises to 70 μm² per μm³ by 5 eV. The sphere's plasmon needs ε₁ near −3.5 and a small ε₂.", "From 4.01 eV to 5.85 eV, ε₁ is negative for one polarisation and positive for another, and that is the widest of several such stretches. But to count as hyperbolic it has to be larger in size than ε₂ in both, and no such range is 0.05 eV wide. Within that stretch it comes nearest at 5.60 eV, where ε is 1.2 + 5.1i across c and −0.66 + 4.7i along c."]}, "run_times": {"this_property": ["r²SCAN single point with independent-particle optics (10 atoms, 8×8×8 k-mesh, 150 bands, k·p interpolation between the k-points): 2.7 min on 4 vCPUs (Intel Xeon)."]}}